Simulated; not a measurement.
{"formula": "Rb4ZnH6", "space_group": "Cm", "property": "orbital make-up of the electronic states", "method": {"name": "r²SCAN, with Löwdin's projections of the states", "program": "our DFT code", "known_error": "In our tests on 61 crystals, our DFT code and VASP agreed within 0.05 eV on a centre and 1 point on a share nine times in ten, but another choice of orbitals often changes a share by 10 to 60% of itself, and typically moves a centre by 0.1 eV, or by 0.3 for an early metal's d and 0.7 for a metal's p."}, "notes": ["Our DFT code projects the states on free atoms' orbitals, made orthogonal by Löwdin's method, and our own script averages over energy, so counts and shares are approximate.", "A shell's centre is the mean energy of the middle 80% of its filled states, over all its element's atoms, and its marks are the means around their 10% and 90% points. Its count includes its share of the bonds, so a formally empty shell has one too.", "In our tests against measurement (in arXiv:1505.05245 and arXiv:2007.11150), r²SCAN put the d states of Zn and Cd 1.6 to 3.2 eV too high.", "Energies are from the valence-band top, and states are counted down to −12 eV, or −17 for Rb 4p and Zn 3d. A shell may have gaps between its marks, so its centre is a mean and needn't be a level. Weight in a distant band can pull a mark far out, and the centre too.", "The shares of the highest filled and the lowest empty state are means over any states that are degenerate with them. Those within 0.3 eV can differ, since a flatter band nearby can outweigh that state.", "These states are calculated without spin–orbit coupling, which would split Rb 4p.", "The remaining notes are on the crystal's structure and ground state.", "The gap in r²SCAN is typically 20 to 30% too narrow, by our tests."], "caution": "Some of these results are doubtful; see the notes after them.", "structure": {"cell": {"a": 12.063, "b": 5.874, "c": 8.271, "beta": 121.17}, "sites": [["Rb", "2a", 0, 0, 0], ["Rb", "2a", 0.2058, 0, 0.7104], ["Rb", "2a", 0.4184, 0, 0.4814], ["Rb", "2a", 0.7304, 0, 0.1119], ["Zn", "2a", 0.729, 0, 0.5053], ["H", "2a", 0.2538, 0, 0.0793], ["H", "2a", 0.4757, 0, 0.8593], ["H", "2a", 0.7257, 0, 0.7043], ["H", "2a", 0.8807, 0, 0.5491], ["H", "4b", 0.1561, 0.27, 0.3823]], "relaxed_in": "r²SCAN", "starting_structure": "a calculated one from the Alexandria database"}, "values": {"filled_shells": {"Rb 4p": {"electrons_per_atom": 6.0, "centre_eV": -10.76, "lower_mark_eV": -11.1, "upper_mark_eV": -10.5}, "Zn 3d": {"electrons_per_atom": 10.0, "centre_eV": -5.61, "lower_mark_eV": -5.8, "upper_mark_eV": -4.9}, "H 1s": {"electrons_per_atom": 1.6, "centre_eV": -1.33, "lower_mark_eV": -5.0, "upper_mark_eV": -0.2}}, "shares_within_0.3_eV_of_the_valence_band_top_percent": {"H 1s": 86, "the rest": 13}, "shares_within_0.3_eV_of_the_conduction_band_bottom_percent": {"H 1s": 7, "the rest": 93}, "shares_of_the_highest_filled_state_percent": {"H 1s": 92, "the rest": 8}, "shares_of_the_lowest_empty_state_percent": {"H 1s": 4, "the rest": 96}}, "ground_state": {"method": "r²SCAN", "program": "our DFT code", "energy_above_hull_meV_per_atom": 55, "magnetic_order": "none"}, "notes_on_the_results": {"notes": ["The highest energy at which Rb 4p holds most of the states is −10.45 eV, and the next band begins 4.60 eV above that.", "The rest of the states lies in shells that aren't named, such as most elements' outer s, or in no orbital, as between the atoms. At the conduction-band bottom it is so large that the named shells are a poor description. Most metals' empty p shells aren't projected on, so their neighbours' counts and shares take in part of that weight.", "The remaining notes are on the crystal's structure and ground state.", "The crystal's relaxation began in space group Cc with 22 atoms in the primitive cell, and ended within 0.03 Å of the higher symmetry of space group Cm."]}, "run_times": {"this_property": ["Our DFT code, r²SCAN single point with density of states (11 atoms, 6×6×6 k-mesh, 12×12×12 k-mesh for the density of states): 1.7 min on 16 vCPUs (Intel Xeon)."]}}